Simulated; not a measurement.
{"material": "amorphous SiO₂/largely crystalline HfO₂ with an oxide layer of 75% Pa and 25% V", "family": "dipole layers between amorphous silica and largely crystalline hafnia", "design": {"dopant": "V", "codopant": "Pa", "share": 75}, "added_cations_1e14_per_cm2": {"Pa": 5.44, "V": 1.81}, "method": "Learned potentials made this structure. NEP89 quenched the two films, and PET-MAD relaxed them, and then, with every mass set to 25 u, melted the middle of the stack at 5000 K, held it at 3200 K for 4.5 ps, cooled it to 1400 K in 9 ps and then to 100 K, and relaxed it. r²SCAN at 500 eV (PAW, Γ point, dipole correction) then relaxed it for up to 12 steps, towards 0.12 eV/Å. Atoms tagged 0 stayed where the potentials put them, and those tagged 2 moved as one body. The undoped stacks' and crystalline oxides' values were calculated beforehand in the DFT code, with the same PAW files. A threshold shift is the vacuum step of a blank, which is the same stack with a layer of HfO₂, less this stack's.", "check_against_measurements": "This method missed its check: for six elements, differences between mean shifts were 0.32 V off, where 0.25 was allowed and predicting no change gives 0.44. That supports a large change's direction, and not its size. The other quantities are unchecked. No measured shift was compared for Pa. No measured shift was compared for V.", "limits": "There is no silicon channel, gate metal or fixed charge, and the layer was put at the interface by hand. The potentials have no explicit long-range electrostatics. PET-MAD's energies favour large dipoles more than r²SCAN's do, so it probably exaggerates differences between layers. The slab's free faces can set its gap. The melt's height is fixed by an assumed volume for each oxide, which the added thickness mostly repeats.", "note": "This is one small glass. Its step scatters from glass to glass by 0.6 to 1.2 V, depending on the layer, so only the mean of many is a prediction. A state's shares are as the DFT code divides it among the atoms, and another division would give other shares.", "zero_of_the_shifts": "The blank only adds HfO₂ to HfO₂, which should shift nothing, yet its vacuum step lies 0.26 ± 0.05 V from that of the stack with no layer, for an unknown cause. So the zero of these shifts is unsure by about that much, and those from the blank were mostly more negative than the measured ones.", "threshold_shift_of_all_cells_V": {"mean": -0.267, "standard_error": 0.06, "cells": 127, "mean_from_the_stack_with_no_layer": -0.001}, "r2SCAN": {"vacuum_step_hafnia_less_silica_eV": -1.352, "slab_gap_eV": 2.348, "highest_filled_state_shares": {"O": 0.95, "Si": 0.0, "Hf": 0.05, "Pa": 0.0, "V": 0.0}, "lowest_empty_state_shares": {"O": 0.24, "Si": 0.01, "Hf": 0.0, "Pa": 0.15, "V": 0.61}, "threshold_shift_V": -0.592, "largest_force_left_eV_per_angstrom": 0.109, "dopants": {"Pa": {"effective_coordination_number": 5.69, "oxygen_bond_angstrom": 2.194, "share_of_its_oxygens_on_Si": 0.45, "share_of_its_oxygens_on_Hf": 0.31}, "V": {"effective_coordination_number": 3.86, "oxygen_bond_angstrom": 1.718, "share_of_its_oxygens_on_Si": 0.38, "share_of_its_oxygens_on_Hf": 0.12}}, "Si_O_Si_bridges": 40, "oxygens_on_one_Si": 16, "O_O_bonds": 0}, "structure_from_the_learned_potentials": {"cell_angstrom": [10.5, 10.5, 30.0], "elements": "O O O O O Si Si O Si Si Si Si O O O O O O Si O O O Si O Si Si O Si Si O O O O O O Si O O O O Si O O O O Si Si Si O O O Si Si Si O O O O O O O Si O O O Si O O Si Si O O Hf Hf O Hf Hf O Hf O O O O O Hf O O O O Hf O O Hf Hf Hf Hf Hf O Hf O O Hf Hf O O O O O O O O Hf O O Hf O Hf O O O O O Hf O O Hf O O O O O Hf O O O O Hf O Hf O O O Hf O Pa O O O O O Pa O O O Pa O O V O V Pa O Pa O O O O O O O O Pa", "tags": "1110001010101101001111000100110001011100111010110101001111011100011100002121211222111211111221211111222121112222222222212111111221222111211212221111111111111111111111111111", "positions_angstrom": [[6.354, 2.419, 12.095], [10.352, 8.262, 8.094], [8.481, 0.467, 17.271], [3.056, 2.138, 5.365], [9.836, 2.84, 7.658], [6.588, 8.017, 8.615], [7.694, 1.884, 17.306], [6.633, 6.939, 7.41], [2.92, 8.224, 9.462], [5.746, 5.693, 6.923], [3.276, 3.616, 13.655], [9.728, 3.36, 6.104], [9.798, 9.527, 10.345], [4.229, 1.115, 15.919], [7.892, 8.933, 8.46], [2.005, 4.597, 13.682], [4.562, 0.267, 6.532], [6.863, 2.815, 7.598], [5.424, 8.104, 11.312], [0.179, 3.525, 12.129], [4.136, 3.769, 12.272], [6.373, 7.499, 10.129], [1.737, 2.535, 6.199], [1.404, 1.349, 7.275], [3.181, 6.99, 6.778], [0.192, 7.086, 9.169], [0.522, 5.616, 8.607], [4.098, 9.515, 7.399], [7.709, 2.025, 12.858], [2.77, 9.842, 12.866], [2.936, 9.624, 8.551], [5.341, 8.984, 8.288], [10.031, 4.957, 6.229], [8.927, 1.692, 11.818], [1.696, 6.51, 6.377], [10.47, 2.072, 11.405], [1.461, 7.754, 10.05], [6.064, 9.501, 11.886], [3.284, 7.019, 8.413], [5.412, 4.876, 8.284], [2.623, 0.924, 12.514], [0.288, 1.94, 9.809], [5.466, 7.065, 12.569], [1.871, 3.975, 6.967], [10.086, 4.976, 14.553], [6.883, 3.196, 6.003], [7.091, 9.725, 13.145], [0.472, 4.756, 13.164], [3.531, 8.483, 6.276], [8.34, 7.174, 15.329], [0.426, 2.668, 5.243], [2.111, 9.051, 14.16], [5.512, 3.273, 8.398], [0.095, 1.511, 8.23], [8.594, 9.318, 12.742], [7.22, 0.72, 13.702], [9.457, 6.918, 10.18], [6.638, 8.714, 14.334], [6.562, 4.777, 5.874], [1.084, 1.054, 12.022], [3.845, 1.32, 11.488], [9.379, 9.404, 8.791], [9.449, 0.382, 8.133], [4.343, 6.039, 6.198], [8.344, 2.953, 5.395], [4.896, 2.582, 11.447], [5.279, 2.895, 9.923], [3.931, 8.287, 10.716], [0.892, 5.282, 7.069], [4.426, 1.811, 6.156], [4.299, 2.592, 7.579], [5.72, 2.302, 5.308], [7.494, 1.702, 24.327], [0.45, 2.616, 20.588], [2.241, 0.559, 24.746], [0.492, 7.894, 20.618], [3.993, 1.709, 24.327], [9.309, 9.315, 21.015], [9.48, 10.445, 19.155], [2.238, 5.812, 24.754], [0.49, 2.962, 22.748], [9.241, 8.252, 24.696], [5.724, 6.827, 20.849], [5.852, 10.184, 17.409], [3.997, 2.719, 20.676], [5.746, 0.558, 24.75], [0.578, 1.236, 19.049], [0.368, 6.13, 12.343], [2.234, 9.315, 21.121], [7.436, 2.861, 20.6], [9.06, 1.553, 20.441], [0.488, 5.488, 22.94], [3.989, 6.962, 24.324], [2.279, 0.08, 19.455], [9.242, 9.62, 23.218], [5.741, 5.486, 19.297], [7.447, 8.046, 20.577], [4.046, 4.06, 19.144], [9.419, 5.265, 19.277], [9.117, 6.799, 20.596], [9.239, 5.81, 24.757], [0.49, 1.705, 24.327], [5.742, 9.623, 23.221], [5.726, 4.151, 21.055], [5.741, 5.814, 24.754], [2.283, 6.784, 20.84], [2.271, 1.572, 20.893], [2.272, 4.098, 21.061], [7.493, 0.237, 22.929], [5.74, 3.001, 24.701], [9.242, 2.997, 24.71], [2.24, 9.626, 23.218], [2.238, 8.253, 24.69], [0.49, 8.214, 22.737], [7.492, 6.959, 24.326], [0.49, 0.24, 22.932], [9.24, 4.369, 23.235], [7.5, 2.96, 22.748], [5.737, 8.255, 24.696], [5.759, 9.355, 21.11], [3.992, 8.214, 22.738], [6.913, 1.896, 18.752], [2.238, 5.323, 19.362], [3.936, 6.655, 18.872], [0.538, 4.014, 19.152], [5.637, 0.171, 19.445], [0.574, 6.52, 19.037], [7.496, 8.209, 22.74], [3.99, 5.487, 22.941], [9.197, 5.565, 17.21], [3.994, 0.24, 22.934], [5.741, 4.375, 23.232], [2.243, 3.0, 24.702], [5.431, 4.971, 17.22], [9.269, 4.035, 21.067], [4.027, 9.392, 19.294], [0.489, 6.961, 24.324], [2.478, 10.232, 17.432], [3.986, 7.943, 20.651], [9.24, 0.554, 24.748], [5.754, 1.596, 20.935], [7.493, 5.486, 22.94], [2.238, 4.373, 23.23], [3.993, 2.962, 22.745], [9.993, 8.015, 11.945], [2.596, 5.089, 17.204], [8.087, 6.672, 12.748], [9.282, 8.573, 17.405], [1.626, 10.369, 15.008], [1.582, 7.506, 16.719], [4.406, 3.085, 16.934], [7.51, 4.429, 19.211], [4.017, 1.466, 18.972], [8.886, 2.982, 17.032], [3.696, 6.613, 16.431], [2.247, 2.364, 16.76], [3.172, 7.989, 14.729], [2.573, 0.795, 16.176], [6.488, 5.511, 14.6], [6.81, 6.926, 13.736], [7.177, 8.78, 16.991], [2.806, 2.038, 13.716], [8.168, 4.388, 15.625], [8.138, 3.157, 13.919], [0.649, 8.32, 13.938], [4.115, 4.01, 14.981], [7.498, 9.639, 19.278], [6.577, 2.533, 16.288], [7.018, 7.128, 18.691], [5.409, 7.61, 16.413], [0.634, 9.253, 19.167], [10.279, 7.21, 16.059]]}, "structure_after_r2SCAN": {"cell_angstrom": [10.5, 10.5, 30.0], "elements": "O O O O O Si Si O Si Si Si Si O O O O O O Si O O O Si O Si Si O Si Si O O O O O O Si O O O O Si O O O O Si Si Si O O O Si Si Si O O O O O O O Si O O O Si O O Si Si O O Hf Hf O Hf Hf O Hf O O O O O Hf O O O O Hf O O Hf Hf Hf Hf Hf O Hf O O Hf Hf O O O O O O O O Hf O O Hf O Hf O O O O O Hf O O Hf O O O O O Hf O O O O Hf O Hf O O O Hf O Pa O O O O O Pa O O O Pa O O V O V Pa O Pa O O O O O O O O Pa", "tags": "1110001010101101001111000100110001011100111010110101001111011100011100002121211222111211111221211111222121112222222222212111111221222111211212221111111111111111111111111111", "positions_angstrom": [[6.49, 2.256, 12.043], [10.355, 8.269, 8.074], [8.746, 0.084, 17.14], [3.056, 2.138, 5.365], [9.836, 2.84, 7.658], [6.588, 8.017, 8.615], [7.912, 1.468, 17.18], [6.633, 6.939, 7.41], [2.958, 8.221, 9.474], [5.746, 5.693, 6.923], [3.384, 3.451, 13.638], [9.728, 3.36, 6.104], [9.81, 9.466, 10.353], [4.364, 0.808, 15.751], [7.892, 8.933, 8.46], [2.15, 4.503, 13.65], [4.562, 0.267, 6.532], [6.863, 2.815, 7.598], [5.48, 8.005, 11.335], [0.333, 3.363, 12.128], [4.263, 3.62, 12.278], [6.386, 7.438, 10.106], [1.737, 2.535, 6.199], [1.404, 1.349, 7.275], [3.181, 6.99, 6.778], [0.217, 7.097, 9.134], [0.522, 5.616, 8.607], [4.098, 9.515, 7.399], [7.812, 1.864, 12.868], [2.878, 9.7, 12.839], [2.936, 9.624, 8.551], [5.341, 8.984, 8.288], [10.031, 4.957, 6.229], [9.054, 1.541, 11.856], [1.696, 6.51, 6.377], [10.573, 1.927, 11.401], [1.477, 7.757, 10.045], [6.195, 9.355, 11.931], [3.284, 7.019, 8.413], [5.412, 4.876, 8.284], [2.74, 0.784, 12.466], [0.329, 1.899, 9.798], [5.558, 6.947, 12.579], [1.871, 3.975, 6.967], [10.195, 4.828, 14.477], [6.883, 3.196, 6.003], [7.23, 9.549, 13.186], [0.601, 4.624, 13.11], [3.531, 8.483, 6.276], [8.235, 6.646, 15.356], [0.426, 2.668, 5.243], [2.241, 8.873, 14.114], [5.512, 3.273, 8.398], [0.095, 1.511, 8.23], [8.766, 9.178, 12.833], [7.319, 0.557, 13.705], [9.502, 6.894, 10.167], [6.836, 8.499, 14.368], [6.562, 4.777, 5.874], [1.22, 0.893, 11.921], [3.986, 1.17, 11.472], [9.378, 9.406, 8.795], [9.449, 0.382, 8.133], [4.343, 6.039, 6.198], [8.344, 2.953, 5.395], [5.02, 2.449, 11.432], [5.332, 2.848, 9.916], [3.981, 8.234, 10.73], [0.892, 5.282, 7.069], [4.426, 1.811, 6.156], [4.299, 2.592, 7.579], [5.72, 2.302, 5.308], [7.812, 1.214, 24.196], [0.766, 2.165, 20.454], [2.56, 0.071, 24.616], [0.8, 7.447, 20.487], [4.312, 1.221, 24.196], [9.599, 8.862, 20.873], [9.763, 10.025, 19.016], [2.557, 5.324, 24.624], [0.809, 2.474, 22.617], [9.56, 7.764, 24.565], [6.046, 6.365, 20.726], [6.082, 9.764, 17.292], [4.32, 2.276, 20.551], [6.064, 0.07, 24.619], [0.873, 0.79, 18.921], [0.452, 5.986, 12.265], [2.515, 8.844, 20.981], [7.748, 2.43, 20.483], [9.358, 1.106, 20.298], [0.807, 5.0, 22.809], [4.307, 6.474, 24.194], [2.562, -0.374, 19.341], [9.56, 9.132, 23.087], [6.067, 5.063, 19.166], [7.757, 7.61, 20.454], [4.435, 3.64, 19.003], [9.766, 4.808, 19.131], [9.409, 6.354, 20.421], [9.557, 5.322, 24.627], [0.809, 1.217, 24.197], [6.061, 9.135, 23.091], [6.033, 3.695, 20.925], [6.059, 5.326, 24.623], [2.617, 6.332, 20.721], [2.59, 1.112, 20.757], [2.617, 3.638, 20.912], [7.812, -0.251, 22.799], [6.059, 2.513, 24.571], [9.56, 2.509, 24.579], [2.559, 9.138, 23.087], [2.556, 7.766, 24.56], [0.809, 7.726, 22.607], [7.81, 6.471, 24.196], [0.809, -0.248, 22.801], [9.559, 3.881, 23.104], [7.819, 2.472, 22.618], [6.056, 7.767, 24.566], [6.089, 8.896, 20.973], [4.31, 7.726, 22.608], [7.182, 1.482, 18.652], [2.564, 4.889, 19.24], [4.252, 6.242, 18.713], [0.881, 3.555, 19.015], [5.941, -0.249, 19.341], [0.908, 6.061, 18.947], [7.814, 7.721, 22.609], [4.308, 4.999, 22.811], [9.477, 5.202, 17.105], [4.313, -0.248, 22.803], [6.06, 3.887, 23.101], [2.561, 2.512, 24.571], [6.018, 4.42, 17.041], [9.608, 3.57, 20.929], [4.326, 8.992, 19.218], [0.808, 6.473, 24.193], [2.788, 9.762, 17.312], [4.301, 7.488, 20.518], [9.558, 0.066, 24.617], [6.059, 1.143, 20.837], [7.811, 4.998, 22.81], [2.557, 3.885, 23.1], [4.311, 2.474, 22.614], [10.092, 7.907, 11.903], [3.046, 4.566, 17.15], [8.215, 6.599, 12.694], [9.547, 8.137, 17.086], [1.702, 10.161, 14.979], [1.766, 6.761, 16.47], [4.577, 2.718, 16.897], [7.838, 4.038, 19.14], [4.332, 1.063, 18.822], [8.98, 2.688, 16.94], [3.829, 6.269, 16.21], [2.477, 1.971, 16.837], [3.345, 7.873, 14.724], [2.756, 0.438, 16.149], [6.572, 5.118, 14.296], [6.939, 6.674, 13.716], [7.362, 8.341, 16.884], [2.851, 1.901, 13.668], [7.974, 4.104, 15.719], [8.224, 2.976, 13.958], [0.824, 8.076, 13.863], [4.24, 3.78, 14.975], [7.79, 9.188, 19.109], [6.736, 2.051, 16.183], [7.259, 6.749, 18.532], [5.619, 7.09, 16.253], [0.902, 8.805, 19.024], [10.366, 6.714, 15.808]]}, "run_times": ["melt and quench of 2 cells with the learned potential PET-MAD, 64 runs (172 atoms): 1,989 to 6,439 s each on 4 vCPUs (AMD EPYC, Intel Xeon).", "r²SCAN relaxation, 128 runs (172 atoms): 423 to 2,079 s each on 16 vCPUs (AMD EPYC, Intel Xeon).", "HSE06 single point, 4 runs (172 atoms): 623 to 1,666 s each on 16 vCPUs (AMD EPYC, Intel Xeon)."]}